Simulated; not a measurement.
{"formula": "BaAgAl", "space_group": "C2/m", "property": "orbital make-up of the electronic states", "method": {"name": "r²SCAN, with Löwdin's projections of the states", "program": "our DFT code", "known_error": "In our tests on 61 crystals, our DFT code and VASP agreed within 0.05 eV on a centre and 1 point on a share nine times in ten, but another choice of orbitals often changes a share by 10 to 60% of itself, and typically moves a centre by 0.1 eV, or by 0.3 for an early metal's d and 0.7 for a metal's p."}, "notes": ["Our DFT code projects the states on free atoms' orbitals, made orthogonal by Löwdin's method, and our own script averages over energy, so counts and shares are approximate.", "A shell's centre is the mean energy of the middle 80% of its filled states, over all its element's atoms, and its marks are the means around their 10% and 90% points. Its count includes its share of the bonds, so a formally empty shell has one too.", "Energies are from the Fermi level, and states are counted down to −12 eV, or −17 for Ba 5p and Al 3p. A shell may have gaps between its marks, so its centre is a mean and needn't be a level. Weight in a distant band can pull a mark far out, and the centre too.", "Densities of states are of both spins, and are converged to about 5%, except beside narrow peaks and in dips. Those at the Fermi level are averaged over about 0.1 eV, so beside a steep edge they take in its tail.", "The rest of the states lies in shells that aren't named, such as most elements' outer s, or in no orbital, as between the atoms. Most metals' empty p shells aren't projected on, so their neighbours' counts and shares take in part of that weight.", "The empty d shell of Ba is projected on for the shares, and not for the counts.", "The d shell of Ba is wide enough to take in part of the neighbours' states, so its weight at the Fermi level can be too high.", "These states are calculated without spin–orbit coupling, which would split Ba 5p."], "structure": {"cell": {"a": 12.015, "b": 4.563, "c": 7.203, "beta": 117.26}, "sites": [["Ba", "4i", 0.0903, 0, 0.3033], ["Ag", "4i", 0.3821, 0, 0.3029], ["Al", "4i", 0.2457, 0, 0.8921]], "relaxed_in": "r²SCAN", "starting_structure": "a calculated one from the Alexandria database"}, "values": {"filled_shells": {"Ba 5p": {"electrons_per_atom": 6.0, "centre_eV": -14.09, "lower_mark_eV": -14.4, "upper_mark_eV": -13.9}, "Ag 4d": {"electrons_per_atom": 9.8, "centre_eV": -5.11, "lower_mark_eV": -5.6, "upper_mark_eV": -4.5}, "Al 3p": {"electrons_per_atom": 2.8, "centre_eV": -2.1, "lower_mark_eV": -6.0, "upper_mark_eV": -0.3}}, "states_at_the_fermi_level_per_eV_per_atom": 0.61, "mean_states_per_eV_per_atom_in_ranges_from_the_fermi_level": {"−1.5 to 0 eV": 0.54, "−0.3 to 0 eV": 0.57, "0 to 0.3 eV": 0.51, "0 to 1.5 eV": 0.55}, "shares_at_the_fermi_level_percent": {"Ba 5d": 41, "Al 3p": 40, "Ag 4d": 3, "the rest": 16}, "states_at_the_fermi_level_per_eV_per_atom_of_its_element": {"Ba 5d": 0.75, "Ag 4d": 0.059, "Al 3p": 0.73}}, "ground_state": {"method": "r²SCAN", "program": "our DFT code", "energy_above_hull_meV_per_atom": 47, "magnetic_order": "none"}, "notes_on_the_results": {"notes": ["Within 1.5 eV of the Fermi level the density of states, per eV and atom and averaged over about 0.1 eV, is highest (0.78) at +1.20 eV. Within 1.5 eV of the Fermi level it is lowest (0.31) at the lower end of that range."]}, "run_times": {"this_property": ["Our DFT code, r²SCAN single point with density of states, 2 runs (6 atoms, 486 k-points, 2,560-point k-mesh for the density of states): 26 to 28 s each on 16 vCPUs (AMD EPYC).", "Of these, the runs added for the analysis of the shells (methods run: r²SCAN) used 6.9 vCPU-minutes.", "Of these, the runs added for the analysis of the Fermi level (methods run: r²SCAN) used 7.5 vCPU-minutes.", "A calculation may also rest on runs that weren't added for it."]}}